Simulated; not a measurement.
{"formula": "Bi2O2Se", "space_group": "I4/mmm", "property": "relaxed structure and ground state", "method": {"name": "AM05", "program": "VASP 6.6.1", "in_general": "The crystal is relaxed with density functional theory in VASP, a plane-wave PAW code, using AM05, a GGA functional, with spin. DFT starts from a learned potential's guess (PET-MAD or PET-OMat) where that lies near the starting structure, and from the starting structure too where the guess goes far. A few collinear magnetic orders are tried wherever a moment survives, and the relaxation keeps the starting symmetry unless such an order lowers it. All this is at 0 K, for perfectly ordered crystals, without zero-point energy, spin–orbit coupling, a Hubbard U or long-range dispersion forces. VASP gives the energies, forces and stresses, and our own optimiser moves the atoms and the cell, with the stress corrected for the finite cutoff.", "caveats": ["Spin–orbit coupling, which is left out, may narrow or close this gap. In our tests on 266 insulators with bismuth, pooled over methods from PBE and r²SCAN to hybrids and G₀W₀, it took 0.45 eV off the gap in the median, and up to 1.7."]}, "values": {"volume_Å3_per_atom": 18.33, "density_g_per_cm3": 9.58, "band_gap_eV": 0.45, "least_direct_gap_eV": 1.44, "magnetic_order": "none"}, "structure": {"cell": {"a": 3.878, "c": 12.189}, "sites": [["Bi", "4e", 0, 0, 0.3538], ["O", "4d", 0, 0.5, 0.25], ["Se", "2a", 0, 0, 0]], "relaxed_in": "AM05", "starting_structure": "a calculated one from the Materials Project", "before_relaxation": {"space_group": "I4/mmm", "cell": {"a": 3.891, "c": 12.249}, "sites": [["Bi", "4e", 0, 0, 0.3527], ["O", "4d", 0, 0.5, 0.25], ["Se", "2a", 0, 0, 0]]}}, "notes_on_the_results": {"notes": ["Relaxed Bi₂O₂Se: space group I4/mmm, 5 atoms in the primitive cell, 18.33 Å³ per atom, 9.58 g/cm³", "Neighbours: Bi has 4 O at 2.32 Å and 4 Se at 3.27 Å. O has 4 Bi at 2.32 Å. Se has 8 Bi at 3.27 Å. The shortest Bi–Bi distance is 3.56 Å.", "Elemental O couldn't be calculated in AM05, so there is no formation energy.", "Magnetism: no moments survive from a start with parallel spins.", "Band gap (AM05): 0.45 eV, indirect, from a point near k = (0.52, 0, 0.12) to Γ. The least direct gap is 1.44 eV, at Γ. Spin–orbit coupling, which is left out, may narrow or close this gap. In our tests on 266 insulators with bismuth, pooled over methods from PBE and r²SCAN to hybrids and G₀W₀, it took 0.45 eV off the gap in the median, and up to 1.7. Here k is in the reciprocal axes of the conventional cell."]}, "run_times": {"this_calculation": ["VASP, AM05 single point (5 atoms, 75 k-points, spin-polarised, light settings): 23 s on 16 vCPUs (AMD EPYC).", "The learned potential PET-OMat, finite-difference Hessian to precondition DFT's relaxation, 2 runs (5 atoms): 8 to 9 s each on 4 vCPUs (AMD EPYC).", "VASP, AM05 relaxation, 2 runs (5 atoms, 3 steps): 42 s (243 k-points) and 47 s (100 k-points) on 16 vCPUs (AMD EPYC).", "VASP, AM05 single point with band energies (5 atoms, 243 k-points, bands at 158 k-points): 34 s on 16 vCPUs (AMD EPYC).", "Together these used 40 vCPU-minutes."]}}